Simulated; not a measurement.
{"formula": "TiRh2Zn", "space_group": "Fm-3m", "property": "optical response and colour of a metal", "method": {"name": "r²SCAN", "program": "dft", "known_error": "In our tests on 21 metals, its reflectance near 633 nm missed the measured one by 4 percentage points in the median, but by 19 to 28 in copper, TiN and AuAl₂, and in an earlier test by 38 in VN."}, "notes": ["The spectrum is that of independent particles, without local fields or spin–orbit coupling. The free electrons' damping isn't calculated, but taken as 0.1 eV. The transitions between bands are smeared by 0.1 eV, and their lifetimes, which would smooth peaks and dips, are left out.", "A reflectance is a flat surface's at normal incidence, and the colour is that of its mirror reflection in daylight. They and ε are means over polarisations. The film is free-standing and has that mean ε, and the sunlight is AM1.5G. The sphere is far smaller than the wavelength, and a value for a range is a mean over photon energy. The dip is the lowest clear local minimum from 390 to 750 nm, and its place is only rough.", "The lowest plasmon is taken as the first energy at which ε₁ rises through zero with an ε₂ under 2, or under 5 if that zero is sharp. The strongest peak of energy loss can lie far higher. Over 8 eV ε₁ often grazes zero, so the plasmon can be many eV wide, and another zero could have counted. Its energy hasn't been tested against measurement."], "values": {"unscreened_plasma_energy_of_free_electrons_eV": 2.45, "lowest_plasmon_eV": 12.91, "interband_onset_eV": null, "reflectance_percent": {"450 nm": 58, "550 nm": 43, "633 nm": 50, "650 nm": 52}, "permittivity_at_633_nm": {"ε1": 2.9, "ε2": 18}, "dip_in_reflectance": {"wavelength_nm": 520, "reflectance_percent": 41}, "interband_ε2": {"0.5 eV": 66, "0.75 eV": 55, "1 eV": 44, "1.25 eV": 36, "1.5 eV": 30, "2 eV": 17, "3 eV": 23, "5 eV": 8.0}, "colour_CIELAB": {"L*": 73, "a*": 9, "b*": -11, "C*": 15}, "sunlight_absorbed_by_an_opaque_piece_percent": 44, "daylight_through_a_10_nm_film_percent": 28, "absorption_of_a_small_sphere_in_water_um2_per_um3": {"400 to 700 nm": 9.2, "700 to 1350 nm": 4.3}, "mean_interband_ε2_from_800_to_2500_nm": 45}, "structure": {"cell": {"a": 6.045}, "sites": [["Ti", "4a", 0, 0, 0], ["Rh", "8c", 0.25, 0.25, 0.25], ["Zn", "4b", 0.5, 0.5, 0.5]], "relaxed_in": "r²SCAN", "starting_structure": "a calculated one from the Open Quantum Materials Database"}, "ground_state": {"method": "r²SCAN", "program": "dft", "energy_above_hull_meV_per_atom": 0, "magnetic_order": "none"}, "notes_on_the_results": {"notes": ["The mean ε₁ first rises through zero at 0.23 eV, but with an ε₂ of 98 that is too damped to count as a plasmon. The lowest zero that is sharp, or has little loss, is the plasmon at 12.91 eV.", "Up to 8 eV, the mean ε₂ of the transitions between bands has local peaks of 32 at 2.7 eV and 36 at 3.6 eV. It is already over 1 at 0.3 eV, the lowest energy that is looked at, so no onset is given. A clear window, in which it stays under 1 just above the plasmon, is looked for only where the plasmon lies under 5 eV.", "Between 0.5 and 5 eV, a small sphere of it in water absorbs with its most prominent peak at 2.08 eV, where its cross-section for each volume is 11 μm² per μm³ and ε is 5.0 + 16i. By 5 eV that cross-section has risen further, to 61. The sphere's plasmon needs ε₁ near −3.5 and a small ε₂."]}, "run_times": {"this_property": ["r²SCAN single point with independent-particle optics (4 atoms, 10×10×10 k-mesh, 33 empty bands): 1.8 min on 4 vCPUs (AMD EPYC)."]}}